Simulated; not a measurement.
{"formula": "K3TeS2", "space_group": "P-62m", "property": "spin–orbit splittings at the band edges", "method": {"name": "r²SCAN with spin–orbit coupling", "program": "dft", "known_error": "In our tests on 11 semiconductors with no atom heavier than tellurium, r²SCAN's split-off energies were typically 5% under the measured ones (in Carrier and Wei, arXiv:cond-mat/0403409), while its gaps are usually too narrow, and its spin splittings have had only one test against measurement (Sakano et al., arXiv:1205.3005)."}, "notes": ["The bands, and so the gap, were made self-consistent with spin–orbit coupling, with no atom moved.", "The remaining notes are on the crystal's structure and ground state.", "Without spin–orbit coupling, a narrow gap in r²SCAN+rVV10 of a compound of Sb, Te, Hg or Tl can be too wide as well as too narrow.", "With spin–orbit coupling a gap in r²SCAN+rVV10 is usually too narrow, so it needn't be nearer the real one than the gap without."], "values": {"r²SCAN_gap_without_the_coupling_eV": 0.63, "r²SCAN_gap_with_the_coupling_eV": 0.43, "valence_top_at": "Γ", "conduction_bottom_at": "A", "valence_spin_splitting_meV": 0, "valence_spin_splitting_coefficient_α_eV_Å": "under 0.05", "conduction_spin_splitting_meV": 0, "conduction_spin_splitting_coefficient_α_eV_Å": "under 0.05"}, "structure": {"cell": {"a": 8.802, "c": 6.115}, "sites": [["K", "3f", 0.34, 0, 0], ["K", "3g", 0.6248, 0, 0.5], ["Te", "2e", 0, 0, 0.2739], ["S", "4h", "1/3", "2/3", 0.1759]], "relaxed_in": "r²SCAN+rVV10", "starting_structure": "a calculated one from the Open Quantum Materials Database"}, "ground_state": {"method": "r²SCAN+rVV10", "program": "dft", "energy_above_hull_meV_per_atom": 42, "magnetic_order": "none"}, "notes_on_the_results": {"notes": ["Without the coupling, neither edge is a threefold level that lies clear of the other bands, so no split-off energy is given.", "Spins at the valence edge: the band's two branches lie within 1 meV of each other. Near Γ they have no splitting that is linear in k, or one with a coefficient under 0.05 eV Å. The fit gives about 0.005, which is too small to be resolved here.", "Spins at the conduction edge: the band's two branches lie within 1 meV of each other. Near A they have no splitting that is linear in k, or one with a coefficient under 0.05 eV Å."]}, "run_times": {"this_property": ["r²SCAN single point, 2 runs (12 atoms): 17 s (150 k-points) and 21 s (36 k-points) on 4 vCPUs (Intel Xeon).", "r²SCAN single point with band energies (12 atoms, 80 k-points, bands at 47 k-points): 17 s on 16 vCPUs (Intel Xeon).", "r²SCAN single point with band energies, 2 runs (12 atoms, 80 k-points): 11 s (bands at 6 k-points) and 16 s (bands at 12 k-points) on 4 vCPUs (Intel Xeon).", "r²SCAN+SOC single point with band energies (12 atoms, 45 k-points, with a search for the band edges over many further k-points): 2.0 min on 16 vCPUs (Intel Xeon).", "Together these used 41 vCPU-minutes."]}}